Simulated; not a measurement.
{"formula": "K2Zn3ScF12", "space_group": "R-3m", "property": "electric field gradients and quadrupole couplings", "method": {"name": "r²SCAN", "program": "dft", "known_error": "In our tests on 74 crystals, 83 quadrupole couplings of various elements lay typically 10% from the measured ones, and within 25% four times in five, though small ones can be far off."}, "notes": ["The gradients are for atoms at rest. Vzz is the tensor's principal value of largest size. A coupling is the size of eQVzz/h, for the isotope's tabulated quadrupole moment Q (Stone, IAEA, INDC(NDS)-0833, 2021). A site's number counts its element's sites in the structure's order."], "caution": "Some of these results are doubtful; see the notes after them.", "values": {"sites": {"K": {"Vzz_1e21_V_per_m2": 0.23, "asymmetry": 0.0, "isotope": "39K", "quadrupole_coupling_size_MHz": 0.34, "highest_NQR_line_MHz": 0.17}, "Zn": {"Vzz_1e21_V_per_m2": -3.77, "asymmetry": 0.49, "isotope": "67Zn", "quadrupole_coupling_size_MHz": 11.1, "highest_NQR_line_MHz": 3.19}, "Sc": {"Vzz_1e21_V_per_m2": 1.54, "asymmetry": 0.0, "Vzz_axis": "along c", "isotope": "45Sc", "quadrupole_coupling_size_MHz": 8.2, "highest_NQR_line_MHz": 1.76}, "F1": {"Vzz_1e21_V_per_m2": 13.6, "asymmetry": 0.32}, "F2": {"Vzz_1e21_V_per_m2": 4.83, "asymmetry": 0.48}}}, "structure": {"cell": {"a": 7.203, "c": 18.558}, "sites": [["K", "6c", 0, 0, 0.3921], ["Zn", "9d", 0.5, 0, 0.5], ["Sc", "3a", 0, 0, 0], ["F", "18h", 0.133, 0.867, 0.185], ["F", "18h", 0.1352, 0.8648, 0.9409]], "relaxed_in": "r²SCAN", "starting_structure": "a calculated one from the Alexandria database"}, "ground_state": {"method": "r²SCAN", "program": "dft", "energy_above_hull_meV_per_atom": 45, "magnetic_order": "none"}, "notes_on_the_results": {"notes": ["At K, Zn, F1 and F2, a coarser mesh of k-points may change the gradient by up to a quarter, or by 0.04 × 10²¹ V/m² where it is small.", "The remaining notes are on the crystal's structure and ground state.", "The ground state's Fermi level lies about 0.4 eV below a gap of about 5.4 eV, with 1 hole between them for every 18 atoms.", "By the formula's charges, its anions' p bands have holes, which r²SCAN tends to spread too far. A real crystal would probably trap those, on single anions or between two, and so have a gap."]}, "run_times": {"this_property": ["r²SCAN single point with electric field gradients, 2 runs (18 atoms): 9 s (7×7×7 k-mesh) and 13 s (9×9×9 k-mesh) on 16 vCPUs (Intel Xeon)."]}}